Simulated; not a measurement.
{"formula": "Cs3CaPb2Cl9", "space_group": "P-3m1", "property": "refractive index and optical absorption", "method": {"name": "r²SCAN+rVV10 by independent particles, moved to HSE06's gap, without excitons, local fields, phonons or spin–orbit coupling", "program": "dft", "known_error": "In our tests on 54 crystals with direct gaps over 1.2 eV, it missed the refractive index measured below the gap by 3% on average, while Abbe numbers were about a quarter too high, and absorption near the edge was often only half the measured."}, "notes": ["If p, d or f levels of Pb form a band edge, spin–orbit coupling mixes them, which can shrink the spread between polarisations.", "The onsets share the error of HSE06's gap. In our tests on ten halides of Tl or Pb, HSE06 without spin–orbit coupling missed the measured gap by 0.3 eV on average, either way.", "In our tests on five halides of Tl or Pb, HSE06's gap with the coupling was 0.4 to 1.0 eV narrower than the measured one.", "The remaining notes are on the crystal's structure and ground state.", "Without spin–orbit coupling, the gap in r²SCAN+rVV10 of a halide of Tl or Pb is typically about 10% too narrow.", "With spin–orbit coupling a gap in r²SCAN+rVV10 is usually too narrow, so it needn't be nearer the real one than the gap without."], "caution": "Some of these results are doubtful; see the notes after them.", "values": {"refractive_index_at_long_wavelengths": 1.8, "electronic_permittivity": 3.25, "refractive_index_at_589_nm": 1.85, "birefringence_at_long_wavelengths": 0.001, "birefringence_at_589_nm": 0.002, "abbe_number": 23, "onset_of_direct_absorption_at_1_per_μm_eV": 4.31, "onset_above_band_gap_eV": 0.07, "onset_of_direct_absorption_at_10_per_μm_eV": 4.58, "direct_absorption_at_589_nm_per_μm": 0, "efficiency_of_an_ideal_solar_cell_0.5_μm_thick_by_direct_absorption_percent": 0.0}, "structure": {"cell": {"a": 7.839, "c": 9.601}, "sites": [["Cs", "1a", 0, 0, 0], ["Cs", "2d", "1/3", "2/3", 0.3343], ["Ca", "1b", 0, 0, 0.5], ["Pb", "2d", "1/3", "2/3", 0.8267], ["Cl", "3e", 0.5, 0, 0], ["Cl", "6i", 0.1613, 0.8387, 0.6608]], "relaxed_in": "r²SCAN+rVV10", "starting_structure": "a calculated one from the Alexandria database"}, "ground_state": {"method": "r²SCAN+rVV10", "program": "dft", "energy_above_hull_meV_per_atom": 23, "magnetic_order": "none"}, "notes_on_the_results": {"notes": ["Every transition is moved up by 0.45 eV, which makes the least direct gap 4.24 eV, as in HSE06. That is also its band gap.", "The transition across r²SCAN+rVV10's least direct gap, at Γ, is allowed: its Kane energy 2|p|²/m is 2.11 eV, as a mean over polarisations (0.00 across c and 6.3 along c).", "Some polarisation reaches 1 per μm at 4.25 eV, and at 4.45 eV all of them do, a spread of 0.20 eV. By axis, it is first reached at 4.45 eV across c and 4.25 eV along c.", "Up to 11 eV, the mean ε₂, smoothed by 0.1 eV, has 5 peaks, of which the lowest in energy and the most prominent are 2.9 at 5.2 eV, 2.9 at 5.9 eV, 3.4 at 6.9 eV and 3.1 at 8.9 eV.", "Spin–orbit coupling, which is left out, narrows the least direct gap by 0.99 eV, and may move the onsets by as much."]}, "run_times": {"this_property": ["HSE06 single point with band energies (15 atoms, 18 k-points, bands at 1 k-point): 15 s on 16 vCPUs (Intel Xeon).", "r²SCAN+rVV10 single point with independent-particle optics (15 atoms, 36 k-points, 157 bands, k·p interpolation between the k-points): 81 s on 4 vCPUs (Intel Xeon).", "r²SCAN+rVV10 single point with independent-particle optics (15 atoms, 36 k-points, 1 k-point for the optics, 47 empty bands): 40 s on 4 vCPUs (Intel Xeon).", "Together these used 12 vCPU-minutes."]}}